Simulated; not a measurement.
{"material": "amorphous Sn₈₀In₁₂W₈ oxide", "nominal_atomic_percent": {"In": 3.97, "O": 66.89, "Sn": 26.49, "W": 2.65}, "how_its_cells_were_made": "The learned potential PET-MAD-S 1.6 cooled 6 melts of about 100 atoms (starting temperature 3300 to 3700 K) at 72 to 82 K/ps, with its pressure corrected to DFT's, to 45% of their starting temperature, and then to 300 K in a few ps. VASP, in r²SCAN+rVV10 without spin, then relaxed each glass's atoms and volume at 0 K. Springs kept the hot anions from pairing. So fast a quench leaves more disorder than a real glass has, and the composition may really crystallise or unmix.", "cell": "Number 3 of 6. One cell's values scatter about the glass's.", "atoms_in_the_cell": {"In": 4, "O": 67, "Sn": 26, "W": 3}, "structure": {"method": "A learned potential's quench, last relaxed in r²SCAN+rVV10 by our DFT code.", "cubic_cell_side_angstrom": 10.931, "positions_angstrom": {"In": [[9.57, 8.57, 6.84], [4.1, 0.27, 5.64], [0.25, 2.87, 2.14], [8.67, 10.16, 9.7]], "O": [[5.98, 3.48, 8.77], [7.29, 3.13, 2.58], [0.51, 10.92, 2.8], [9.26, 10.58, 7.69], [5.34, 7.34, 5.21], [6.61, 10.59, 8.41], [8.79, 2.39, 7.69], [9.73, 5.91, 0.3], [1.71, 9.68, 1.08], [3.93, 0.4, 7.69], [8.95, 1.22, 10.4], [2.31, 8.51, 9.23], [2.79, 4.71, 4.17], [10.92, 3.4, 0.05], [4.75, 7.38, 10.75], [9.8, 4.03, 3.31], [9.17, 9.53, 2.99], [8.35, 3.9, 5.45], [0.23, 7.77, 2.24], [8.58, 4.72, 8.64], [4.7, 8.49, 7.73], [2.35, 4.23, 10.32], [0.11, 4.41, 6.19], [4.05, 6.66, 2.62], [6.58, 6.84, 8.73], [0.74, 10.07, 7.76], [5.02, 4.41, 0.58], [2.5, 3.93, 6.86], [1.08, 4.86, 1.97], [2.03, 0.39, 9.58], [0.08, 9.47, 5.22], [6.16, 5.25, 6.31], [4.03, 2.35, 5.08], [8.67, 6.74, 5.86], [0.28, 2.53, 8.71], [2.88, 6.7, 6.32], [3.72, 5.67, 8.46], [9.99, 9.56, 0.32], [9.98, 1.48, 5.24], [4.35, 9.95, 10.17], [2.66, 0.06, 4.1], [4.25, 9.29, 1.82], [8.2, 3.65, 0.27], [3.78, 2.35, 9.51], [7.3, 6.31, 0.54], [1.32, 2.44, 3.94], [6.32, 1.82, 6.92], [8.82, 6.35, 3.34], [1.49, 1.6, 6.27], [4.28, 1.03, 1.63], [6.62, 8.21, 3.17], [5.33, 10.14, 4.39], [6.95, 9.37, 10.79], [6.23, 1.3, 10.67], [7.5, 0.91, 4.73], [2.55, 8.21, 3.82], [0.37, 7.31, 6.95], [1.67, 1.75, 1.1], [7.04, 0.14, 2.05], [2.1, 6.83, 0.74], [0.72, 6.48, 4.45], [6.47, 5.49, 2.92], [8.99, 8.15, 8.91], [2.75, 9.61, 6.38], [9.43, 1.62, 2.33], [7.83, 9.44, 5.71], [0.42, 5.64, 9.03]], "Sn": [[7.77, 1.82, 1.08], [3.08, 8.48, 0.19], [7.09, 6.6, 4.51], [1.98, 6.4, 2.84], [4.57, 8.4, 3.64], [8.31, 5.03, 1.84], [5.8, 8.63, 9.33], [8.56, 2.47, 4.0], [4.86, 6.63, 7.08], [7.36, 10.02, 3.79], [5.44, 6.16, 1.29], [9.95, 5.49, 4.83], [2.58, 0.25, 2.1], [5.4, 1.37, 8.77], [1.62, 5.69, 7.52], [1.57, 8.13, 5.57], [0.78, 5.4, 0.03], [8.36, 6.44, 9.71], [10.67, 2.52, 6.81], [7.24, 3.81, 7.2], [9.41, 3.07, 9.65], [5.5, 10.64, 0.81], [1.8, 2.3, 10.12], [0.76, 0.38, 4.79], [7.67, 0.29, 6.72], [4.32, 4.27, 9.72]], "W": [[2.53, 3.27, 5.15], [2.37, 10.08, 8.29], [10.64, 9.41, 1.95]]}}, "density": {"method": "The volume that VASP's r²SCAN+rVV10 gave after the learned potential's quench.", "known_error": "It was 4% from the measured density (root mean square) in 45 oxide glasses and dense films.", "g_per_cm3": 6.57}, "thermal_conductivity": {"method": "Calculated by the harmonic theory of Allen and Feldman, in r²SCAN+rVV10 without spin, by our plane-wave PAW DFT code. That relaxed the cell's atoms again at its volume, to 0.003 eV/Å, and found its force constants by perturbation theory, at 500 eV and Γ. They were interpolated to 4×4×4 wavevectors, with the long-ranged forces of the Born charges. A mode's diffusivity sums its couplings to the others by the heat flux, and we gave that sum's delta function a Gaussian's standard deviation of 1.1 meV, which is four spacings of the lower half of the modes. The modes have Bose–Einstein statistics, and the structure is frozen at every temperature. Anharmonicity, the long free paths of sound waves, any electrons' heat and a film's interfaces are left out.", "known_error": "It usually reads low, and it failed its check on films. For about 55 bulk oxide glasses at room temperature, it gave a median 0.8 of the measured value, and 0.65 to 1.1 for eight in ten. About a quarter of those were measured as diffusivities, which we multiplied by our own heat capacities. For 19 oxide and nitride films the median was 0.8 too, but that range was 0.5 to 1.6, and it predicted the changes between one laboratory's films no better than assuming none. In–Zn and In–Ga–Zn oxides read 0.45 to 0.75, and no oxide of Hf or Zr could be checked. Other temperatures are nearly unchecked, and the cold values can be much lower still, as Si₃N₄'s was at 100 K.", "at_300_k_w_per_m_k": 0.738, "along_x_y_and_z_at_300_k_w_per_m_k": [0.716, 0.732, 0.765], "by_temperature_w_per_m_k": {"100 K": 0.395, "150 K": 0.529, "200 K": 0.623, "250 K": 0.69, "300 K": 0.738, "400 K": 0.797, "500 K": 0.83, "600 K": 0.85}}, "dielectric_response": {"method": "Perturbation theory in r²SCAN+rVV10 by our DFT code, on a shifted 2×2×2 mesh, with the ions' part from the harmonic modes at Γ. One soft mode can dominate that part in a cell.", "known_error": "These weren't themselves checked against measurements. In 356 oxide cells both constants were a median 2% above those of a method in VASP, whose static constant erred by about 25% against measured oxides. That one was 1.6 to 1.8 times too high for five of nine films with much La or Zr, and only 0.4 to 0.6 of the four highest measured constants, those of Nb₂O₅, SrTa₂O₆, LaLuO₃ and a bismuth borate.", "electronic_dielectric_constant": 4.17, "static_dielectric_constant": 13.6, "mean_born_charges_e": {"In": 3.57, "O": -2.04, "Sn": 4.13, "W": 5.06}}, "run_times": ["r²SCAN+rVV10 relaxation, perturbation theory with a field and Allen–Feldman sums in our DFT code (100 atoms): 436 s on 16 vCPUs (AMD EPYC)."]}